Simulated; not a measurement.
{"material": "Cm ScAl₃N₄(010) on P4₂/mnm MoO₂(101)", "what": "A dielectric film's permittivity, and the inverse capacitance of its ideal interface, calculated in r²SCAN+rVV10", "check_against_measurements": "The interface capacitance from this method failed its check against measurements, so it is only an ideal, abrupt interface's and shouldn't be taken for a real device's. On six measured capacitors it did worse than guessing, being about 60 m²/F too low for two of amorphous Al₂O₃, for which sapphire stood in, and from 7 too low to 9 too high for the others. The permittivities were far better than guessing, but also missed the bars that were set beforehand: the static one through a few crystals with soft modes, and the electronic one narrowly.", "cell": {"method": "Both lattices are from r²SCAN+rVV10 in VASP, and the electrode is strained to fit the film. This is the pair's smallest fit, whose faces needn't be those that would grow. The learned potential PET-MAD, with D3's dispersion, relaxed 32 placings and chose the endings and how the two lie. r²SCAN+rVV10 in our DFT code then relaxed the stack to 0.01 eV/Å, within any symmetry that it nearly had, and with the electrode's last 3 Å held where that potential left it. The DFT runs have no spin. It wasn't searched for unstable modes, and nothing tests whether the two would react.", "film": {"bulk_lattice_lengths_A": [11.554, 3.202, 5.592], "atoms": 112, "thickness_between_outer_atoms_A": 21.3, "plane_at_the_interface_before_relaxing": "1 Sc and 3 Al and 4 N"}, "electrode": {"bulk_lattice_lengths_A": [4.912, 4.912, 2.706], "atoms": 60, "thickness_between_outer_atoms_A": 10.7, "plane_at_the_interface_before_relaxing": "4 O", "strain_in_the_plane": "+2.9% and −0.3%"}, "shortest_distance_across": "1.79 Å, from the electrode's O to the film's Al"}, "warnings": ["The film is one ordered cell that stands in for an alloy, and its face is named on that cell's axes."], "definitions": "The permittivity is along the film's normal. For a film of thickness t, 1/C per area is t/(ε ε₀) plus this one interface's inverse capacitance, and a capacitor's other interface adds its own. t counts from where the film would begin if all its atoms had the density of its middle, and each Å by which that plane is moved into the film adds 11.29/ε m²/F. A negative value only means that the film acts thinner than t. The added oxide thickness is the same quantity in Å of SiO₂. The electrode's imperfect screening is included. A small part of that, the Fermi level's rise within its bands, was worked out from its levels outside the program. Here t counts from 0.31 Å above the electrode's highest atom. Our DFT code's own output counts t from the input's dielectric_boundary, midway between the two sides, and lacks that small part, so it prints another value.", "with_relaxed_ions": {"method": "r²SCAN+rVV10, on 5×3 k-points with 0.15 eV of Gaussian smearing. A charged sheet over the film draws in 3×10¹² electrons per cm², and the values come from a straight line through the potential's change in the film. The ions relax in its field, at 0 K, with the film free along its normal and in shear but clamped in its plane. Constant forces cancel those that the first relaxation left.", "program": "Our DFT code (PAW, 500 eV)", "known_error": "The permittivity was a median of 4% from measurements at room temperature, on 39 crystals, but four of the five measured above 30 came out 18 to 110% too high. The inverse capacitance failed its check, and in trials on about 40 stacks a thicker film, a tighter relaxation or an electrode's finer k-mesh moved it by up to 0.8 m²/F, but for one that then fell into another structure.", "errors_from_the_lines_bend_and_any_leak_alone": {"permittivity": 0.02, "inverse_capacitance_m2_per_F": 0.03}, "static_permittivity": 9.16, "inverse_interface_capacitance_m2_per_F": -0.9, "added_oxide_thickness_A": -0.3}, "with_frozen_ions": {"method": "r²SCAN+rVV10, on 5×3 k-points with 0.15 eV of Gaussian smearing. A charged sheet over the film draws in 3×10¹² electrons per cm², and the values come from a straight line through the potential's change in the film. The ions are frozen.", "program": "Our DFT code (PAW, 500 eV)", "known_error": "The permittivity was 5% too high on average, against 36 measured crystals. This inverse capacitance wasn't compared with measurements. A k-mesh twice as fine moved it by up to 0.3 m²/F on ten electrodes. VASP repeated it within 0.5 on five of the six stacks that had a value in both codes.", "errors_from_the_lines_bend_and_any_leak_alone": {"permittivity": 0.006, "inverse_capacitance_m2_per_F": 0.03}, "electronic_permittivity": 4.8, "inverse_interface_capacitance_m2_per_F": 0.0, "added_oxide_thickness_A": 0.0}, "bulk_crystal": {"method": "The dielectric response of the film's bulk crystal in r²SCAN+rVV10, along the film's normal, at 0 K and in a fixed cell", "program": "our DFT code", "known_error": "Against measurements, the electronic value was 5% too high on average (41 crystals). The static one was a median of 5% off (43), but up to 60% too high where a mode is soft, and over three times too high in rutile.", "pressure_at_this_lattice_GPa": -0.2, "static_permittivity": 9.08, "electronic_permittivity": 4.82}, "structure": {"about": "As relaxed above. The first 112 atoms are the film's.", "cell_in_the_plane_A": [[5.592, 0.0], [0.0, 10.111]], "symbols": "Sc Al Al Al N N N N Sc Al Al Al N N N N Sc Al Al Al N N N N Sc Al Al Al N N N N Sc Al Al Al N N N N Sc Al Al Al N N N N Sc Al Al Al N N N N Sc Al Al Al N N N N Sc Al Al Al N N N N Sc Al Al Al N N N N Sc Al Al Al N N N N Sc Al Al Al N N N N Sc Al Al Al N N N N Sc Al Al Al N N N N O O Mo Mo O O O O Mo Mo O O O O Mo Mo O O O O Mo Mo O O O O Mo Mo O O O O Mo Mo O O O O Mo Mo O O O O Mo Mo O O O O Mo Mo O O O O Mo Mo O O", "positions_A": "2.74 4.98 38.87; 4.52 2.69 38.26; 3.05 0.10 38.42; 4.46 7.63 38.36; 4.66 4.46 38.54; 2.91 1.90 38.49; 4.59 9.37 38.80; 2.83 6.90 38.46; 0.08 10.04 37.20; 1.92 7.59 37.02; 5.63 5.08 37.08; 1.88 2.53 37.04; 2.05 9.50 37.04; 0.05 7.04 37.02; 1.76 4.39 37.19; 0.05 2.00 36.97; 2.84 5.03 35.57; 4.75 2.60 35.37; 2.89 0.03 35.44; 4.69 7.59 35.41; 4.84 4.50 35.43; 2.88 2.00 35.42; 4.63 9.47 35.53; 2.84 7.10 35.40; 0.07 10.09 33.89; 1.96 7.66 33.82; 0.10 5.10 33.85; 1.92 2.55 33.84; 2.06 9.57 33.84; 0.09 7.07 33.84; 1.84 4.43 33.91; 0.07 2.06 33.81; 2.87 5.05 32.29; 4.77 2.62 32.23; 2.90 0.06 32.25; 4.72 7.61 32.24; 4.87 4.53 32.25; 2.90 2.02 32.24; 4.63 9.48 32.27; 2.87 7.12 32.23; 0.07 10.11 30.66; 1.98 7.68 30.64; 0.11 5.12 30.65; 1.93 2.56 30.64; 2.07 9.59 30.65; 0.11 7.08 30.65; 1.84 4.43 30.67; 0.08 2.08 30.64; 2.87 5.06 29.06; 4.78 2.63 29.04; 2.91 0.06 29.05; 4.73 7.61 29.05; 4.87 4.54 29.05; 2.91 2.03 29.05; 4.63 9.49 29.05; 2.87 7.14 29.05; 0.08 10.11 27.45; 1.98 7.69 27.45; 0.11 5.12 27.45; 1.93 2.56 27.45; 2.07 9.59 27.44; 0.11 7.08 27.45; 1.84 4.43 27.45; 0.08 2.08 27.45; 2.87 5.06 25.84; 4.77 2.63 25.85; 2.91 0.06 25.84; 4.73 7.61 25.86; 4.87 4.53 25.86; 2.90 2.03 25.85; 4.63 9.49 25.84; 2.87 7.13 25.86; 0.08 10.11 24.23; 1.98 7.68 24.26; 0.11 5.12 24.26; 1.92 2.55 24.25; 2.07 9.59 24.24; 0.11 7.08 24.26; 1.84 4.43 24.22; 0.07 2.07 24.26; 2.87 5.04 22.60; 4.75 2.62 22.67; 2.91 0.05 22.63; 4.73 7.61 22.67; 4.86 4.52 22.67; 2.88 2.02 22.64; 4.64 9.48 22.61; 2.88 7.12 22.68; 0.09 10.08 20.97; 1.97 7.66 21.09; 0.09 5.12 21.08; 1.87 2.54 21.06; 2.09 9.56 21.03; 0.10 7.08 21.09; 1.82 4.42 20.97; 5.62 2.04 21.09; 2.85 5.00 19.32; 4.64 2.59 19.54; 2.93 0.01 19.42; 4.70 7.64 19.50; 4.81 4.48 19.55; 2.80 1.96 19.45; 4.69 9.51 19.30; 2.89 7.05 19.54; 0.11 10.09 17.54; 1.92 7.52 18.01; 5.61 5.10 17.98; 1.73 2.43 17.95; 2.12 9.35 17.89; 0.11 7.04 18.06; 1.74 4.29 17.69; 5.48 2.15 17.98; 0.74 8.59 6.00; 3.53 8.35 6.00; 5.11 7.37 6.70; 2.31 9.57 6.70; 3.86 0.73 7.12; 1.06 1.04 7.13; 1.91 8.65 8.32; 4.71 8.29 8.31; 0.71 7.14 8.85; 3.50 9.80 8.85; 5.20 0.59 9.56; 2.40 1.18 9.55; 3.53 8.78 10.66; 0.73 8.16 10.66; 2.44 7.25 11.38; 5.24 9.69 11.38; 1.27 0.66 11.89; 4.07 1.10 11.90; 4.80 8.68 13.05; 1.99 8.24 13.07; 3.63 7.18 13.51; 0.82 9.77 13.53; 2.57 0.55 14.22; 5.43 1.26 14.22; 0.79 8.93 15.54; 3.83 8.21 15.68; 5.47 7.17 15.96; 2.73 9.75 16.01; 4.18 0.71 16.32; 1.60 1.34 16.51; 0.73 3.53 6.00; 3.53 3.30 6.00; 5.11 2.31 6.70; 2.31 4.51 6.70; 3.86 5.78 7.12; 1.06 6.10 7.13; 1.91 3.59 8.32; 4.71 3.24 8.31; 0.71 2.08 8.85; 3.50 4.74 8.85; 5.19 5.65 9.54; 2.41 6.25 9.55; 3.52 3.71 10.64; 0.73 3.10 10.64; 2.45 2.17 11.36; 5.23 4.64 11.34; 1.24 5.74 11.86; 4.06 6.16 11.91; 4.78 3.62 13.01; 2.00 3.19 13.00; 3.62 2.12 13.52; 0.82 4.67 13.46; 2.50 5.60 14.20; 5.35 6.22 14.28; 0.84 3.82 15.31; 3.63 3.21 15.51; 5.35 2.29 15.92; 2.63 4.81 15.97; 4.35 5.34 16.74; 1.96 6.64 16.46"}, "run_times": ["structure search with the learned potential PET-MAD and D3 (172 atoms): 383 s on 16 vCPUs (Intel Xeon).", "r²SCAN+rVV10 relaxation of the stack in our DFT code (172 atoms): 429 s on 32 vCPUs (AMD EPYC).", "r²SCAN+rVV10 gating of the stack with frozen ions in our DFT code (172 atoms): 767 s on 16 vCPUs (AMD EPYC).", "r²SCAN+rVV10 gating of the stack with relaxed ions in our DFT code (172 atoms): 1,715 s on 32 vCPUs (AMD EPYC).", "r²SCAN+rVV10 dielectric response of the bulk crystal in our DFT code (8 atoms): 58 s on 16 vCPUs (AMD EPYC)."]}